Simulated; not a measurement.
{"formula": "MoSe2", "space_group": "P6_3/mmc", "property": "a dopant's or impurity's charge states, levels and formation energy", "of": {"defect": "Nb on Mo's site"}, "series": ["Guests on Mo's site in MoSe2 (P6_3/mmc)", "Nb on Mo's site in different crystals"], "results": {"r²SCAN+rVV10": {"method": {"name": "r²SCAN+rVV10 supercell at one k-point, searched from several starting structures in PBEsol, corrected for its size, and set against HSE06's band edges, with the energies of the states that are stable or nearly so from a larger supercell of 114 atoms at four k-points", "program": "VASP 6.6.1 for the supercells and the alignment of the band edges, and our DFT code for the host's permittivities, gap in HSE06 and competing phases, with our own scripts for the search, the relaxations and the size correction", "known_error": "As it's run here, against 33 measured levels of 4d and 5d metals on a site (21 in Si or Ge), this method was 0.18 eV off on average, or 14% of the gap (35% at worst), and mostly too high, where guessing mid-gap is 26% off. Any that it didn't find in the gap (5) count as at its edge. That passed our mark. As it's run here, 16 levels of single donors were 0.12 eV from measured ones on average, or 39% of their mean depth. It gave no value for 4 more, which may be the harder ones. The tests of the method as it's run here weren't blind: the calculation, and our rules for which values count, were refined after results on those cases had been seen, though nothing was fitted to them. With earlier builds and no larger supercell, a blind test missed our pass mark on 20 donors, whose depths were 0.15 eV from measured ones on average (75% of the mean depth). Formation energies were checked only for 8 interstitial 3d metals in Si, and were 0.43 eV (16%) from measured ones on average, and mostly too low.", "formation_energies": "They are VASP's, all raised by 0.01 eV, which is our DFT code's difference from it on single points at a charge of −1, each with its own elements. That is because VASP's PAW files here are lighter."}, "values": {"host_band_gap_in_HSE06_eV": 1.39, "stable_charges": [0, -1], "further_charges_may_be_stable": true, "transition_levels": [{"charges": "0/-1", "rests_on": "a hydrogen-like model with r²SCAN's band mass", "above_valence_band_eV": 0.08, "below_conduction_band_eV": 1.31, "kind": "shallow acceptor"}], "formation_energy_with_fermi_level_at_valence_band_top_eV": {"0": 0.24, "-1": 0.32}, "formation_energy_with_fermi_level_in_mid_gap_eV": -0.37, "growth_for_these_energies": {"favours_the_defect": "most", "chemical_potentials_from_elements_at_0_K_eV": {"Nb": -1.6, "Mo": -0.85}, "in_equilibrium_with": ["solid NbSe₂ from the Materials Project"]}}, "bader_charges": {"method": "Bader's partition of r²SCAN+rVV10's density in our DFT code, on VASP's structures and spins, in units of e. They are usually much smaller than formal charges.", "by_the_cell's_charge": {"−1": {"guest": 1.48, "atom_that_it_replaces": 1.07, "nearest_neighbours": [{"element": "Se", "count": 6, "mean_charge": -0.64, "in_the_perfect_crystal": -0.53}]}}}, "second_code": {"method": "Our DFT code repeated the stable states in r²SCAN+rVV10 as single points on VASP's structures and spins, with its own PAW files and its own energies of the elements. It then searched each for a lower electronic state, with the spin free and the atoms held. The structures, the band edges, any change in a larger supercell and any hydrogen-like estimate are taken from the first calculation, so those aren't checked.", "formation_energy_from_the_elements_in_mid_gap": {"VASP_eV": -1.14, "dft_eV": -1.13, "difference_as_percent": 1.1}, "search_by_charge": {"−1": "It found no state more than 0.05 eV lower."}}}, "HSE06": {"method": {"name": "HSE06 supercell at one k-point, with the atoms relaxed from where r²SCAN+rVV10 left them after a search in PBEsol, and corrected for its size, with r²SCAN+rVV10's changes of energy in a larger supercell of 114 atoms at four k-points", "program": "Our DFT code, after the semilocal runs in VASP 6.6.1, with our own scripts for the search, the relaxations and the size correction", "known_error": "As it's run here, against 33 measured levels of 4d and 5d metals on a site (21 in Si or Ge), this method was 0.12 eV off on average, or 10% of the gap (32% at worst), and mostly too high, where guessing mid-gap is 26% off. Any that it didn't find in the gap (6) count as at its edge. That passed our mark. As it's run here, 19 levels of single donors were 0.10 eV from measured ones on average, or 32% of their mean depth. It gave no value for 1 more, which may be the harder ones. The tests of the method as it's run here weren't blind: the calculation, and our rules for which values count, were refined after results on those cases had been seen, though nothing was fitted to them. With an earlier build of VASP, no larger supercell and the atoms held, a blind test missed our pass mark on 20 donors, whose depths were 0.13 eV from measured ones on average (59% of the mean depth)."}, "values": {"host_band_gap_eV": 1.41, "stable_charges": [0, -1], "transition_levels": [{"charges": "0/-1", "above_valence_band_eV": 0.1, "below_conduction_band_eV": 1.31, "doubt": "Its hole may be widely spread, which in so small a cell makes it too deep"}]}}, "DD-RSH-CAM": {"method": {"name": "DD-RSH-CAM supercell at one k-point, with the atoms relaxed from where r²SCAN+rVV10 left them after a search in PBEsol, and corrected for its size, with r²SCAN+rVV10's changes of energy in a larger supercell of 114 atoms at four k-points", "program": "Our DFT code, after the semilocal runs in VASP 6.6.1, with our own scripts for the search, the relaxations and the size correction", "known_error": "As it's run here, against 31 measured levels of 4d and 5d metals on a site (21 in Si or Ge), this method was 0.17 eV off on average, or 13% of the gap (32% at worst), and mostly too high, where guessing mid-gap is 25% off. Any that it didn't find in the gap (6) count as at its edge. That passed our mark. It gave no value for 2 more. As it's run here, 20 levels of single donors were 0.15 eV from measured ones on average, or 50% of their mean depth, and mostly too deep. The tests of the method as it's run here weren't blind: the calculation, and our rules for which values count, were refined after results on those cases had been seen, though nothing was fitted to them. With an earlier build of VASP, no larger supercell and the atoms held, a blind test missed our pass mark on 17 donors, whose depths were 0.19 eV from measured ones on average (79% of the mean depth)."}, "values": {"host_band_gap_eV": 1.38, "stable_charges": [0, -1], "transition_levels": [{"charges": "0/-1", "above_valence_band_eV": 0.14, "below_conduction_band_eV": 1.24, "doubt": "Its hole may be widely spread, which in so small a cell makes it too deep"}]}}}, "agreement": "The functionals r²SCAN+rVV10, HSE06 and DD-RSH-CAM agree that this defect can turn negative (an acceptor level), and that it is stable at a charge of 0 and −1. A level counts here however deep it is, and needn't dope the crystal. Further charges may be stable in r²SCAN+rVV10. The one level that can be compared is (0/−1): r²SCAN+rVV10, HSE06 and DD-RSH-CAM put it 6%, 7% and 10% of the way up their gaps, and differ by 4% of the gap. In r²SCAN+rVV10 it is taken as shallow, with a hydrogen-like model's depth. These results aren't independent: the hybrids start from r²SCAN+rVV10's structures and spins, or from each other's, and try no other charge, and r²SCAN+rVV10 takes HSE06's band edges.", "formation_energy_from_the_elements_in_mid_gap": {"about": "The guest comes from its element at 0 K, and any atom that it replaces returns to its own, so no compound limits their chemical potentials. The Fermi level is in the middle of HSE06's gap, and each method has its own lowest charge there. The elements have r²SCAN's structures and magnetic orders in each method, but for weak moments and moves worth under 0.05 eV, and any change that r²SCAN found in a larger supercell is added in each. Unless it's noted otherwise, the r²SCAN and rev-vdW-DF2 values are VASP's, shifted by our DFT code's difference from it on single points in r²SCAN. The HSE06 value comes from the same code and supercells as its levels, with no dispersion forces. The rev-vdW-DF2 value comes from single points in VASP on r²SCAN's structures and spins, at each charge within 0.5 eV of the lowest in r²SCAN. HSE06's and rev-vdW-DF2's formation energies haven't been checked against measurements. HSE06's value rests on elemental Mo and Nb, and a hybrid is poorly suited to a metal with partly filled d bands.", "r²SCAN+rVV10": {"program": "VASP, shifted towards our DFT code", "charge": -1, "energy_eV": -1.13}, "HSE06": {"program": "our DFT code", "charge": -1, "energy_eV": -1.31, "by_charge_with_fermi_level_at_valence_band_top_eV": {"0": -0.7, "−1": -0.6}}, "rev-vdW-DF2": {"program": "VASP, shifted towards our DFT code", "charge": -1, "energy_eV": -0.98}, "agreement": {"on_the_sign": "they agree", "spread_eV": 0.33, "spread_as_percent_of_the_mean_size": 29}}, "explaining_quantities": {"about": "These are for the first supercell, and the charges that came out stable, except those whose energy is only an estimate. Each functional relaxes from the last one's structure, and stops once it's predicted to gain under 8 meV more (16 in r²SCAN, after its first step), so distances may be a few hundredths of an Å off its own minimum, or still the last one's. One k-point can split bonds that should be equal, by as much as 6% for a soft centre in a narrow gap, and so a splitting of that size doesn't show a real distortion. A guest's move off its site may be false too. Orbitals are Kohn–Sham ones at the supercell's one k-point, which misses the band edges, and count from that functional's own valence-band top with no correction for the cell's charge, so they aren't transition levels. The nearest atoms needn't all be bonded.", "host_band_edges_on_r²SCAN+rVV10's_structure_with_the_mean_potentials_aligned": {"r²SCAN+rVV10": {"valence_band_top_eV": 0.0, "conduction_band_bottom_eV": 0.98}, "HSE06": {"valence_band_top_eV": -0.24, "conduction_band_bottom_eV": 1.15}}, "host_static_permittivity_in_r²SCAN_principal_values": [6.8, 16.4, 16.4], "r²SCAN+rVV10": {"moments_and_shares": "within VASP's atomic spheres", "nearest_atoms_of_the_replaced_atom_Å": {"Se": [2.52, 2.52, 2.53, 2.53, 2.53, 2.53]}, "by_charge": {"-1": {"no_atom_moved_in_this_functional": true, "nearest_atoms_Å": {"Se": [2.56, 2.56, 2.57, 2.57, 2.57, 2.58]}, "guest_off_its_site_Å": 0.0, "largest_move_of_a_host_atom_Å": 0.04, "the_cell's_moment_μB": 0, "highest_filled_orbital": {"eV": 0.01, "percent_on_the_guest": 7}, "lowest_empty_orbital": {"eV": 1.3, "percent_on_the_guest": 0}}}}, "HSE06": {"moments_and_shares": "Hirshfeld's and Voronoi's, in our DFT code", "nearest_atoms_of_the_replaced_atom_Å": {"Se": [2.51, 2.51, 2.51, 2.51, 2.52, 2.52]}, "by_charge": {"0": {"no_atom_moved_in_this_functional": true, "nearest_atoms_Å": {"Se": [2.54, 2.54, 2.55, 2.55, 2.56, 2.56]}, "guest_off_its_site_Å": 0.01, "largest_move_of_a_host_atom_Å": 0.04, "the_cell's_moment_μB": 1, "moment_on_the_guest_μB": 0.06, "highest_filled_orbital": {"eV": -0.23, "percent_on_the_guest": 4}, "lowest_empty_orbital": {"eV": 0.21, "percent_on_the_guest": 7}}, "-1": {"no_atom_moved_in_this_functional": true, "nearest_atoms_Å": {"Se": [2.55, 2.55, 2.56, 2.56, 2.56, 2.56]}, "guest_off_its_site_Å": 0.0, "largest_move_of_a_host_atom_Å": 0.04, "the_cell's_moment_μB": 0, "highest_filled_orbital": {"eV": 0.01, "percent_on_the_guest": 7}, "lowest_empty_orbital": {"eV": 1.69, "percent_on_the_guest": 0}}}}, "DD-RSH-CAM": {"moments_and_shares": "Hirshfeld's and Voronoi's, in our DFT code", "nearest_atoms_of_the_replaced_atom_Å": {"Se": [2.51, 2.51, 2.52, 2.52, 2.52, 2.52]}, "by_charge": {"0": {"no_atom_moved_in_this_functional": true, "nearest_atoms_Å": {"Se": [2.54, 2.54, 2.55, 2.55, 2.56, 2.56]}, "guest_off_its_site_Å": 0.01, "largest_move_of_a_host_atom_Å": 0.04, "the_cell's_moment_μB": 1, "moment_on_the_guest_μB": 0.06, "highest_filled_orbital": {"eV": -0.21, "percent_on_the_guest": 5}, "lowest_empty_orbital": {"eV": 0.28, "percent_on_the_guest": 7}}, "-1": {"no_atom_moved_in_this_functional": true, "nearest_atoms_Å": {"Se": [2.55, 2.55, 2.56, 2.56, 2.56, 2.56]}, "guest_off_its_site_Å": 0.0, "largest_move_of_a_host_atom_Å": 0.04, "the_cell's_moment_μB": 0, "highest_filled_orbital": {"eV": 0.01, "percent_on_the_guest": 7}, "lowest_empty_orbital": {"eV": 1.68, "percent_on_the_guest": 0}}}}}, "structure": {"host": {"relaxed_in": "r²SCAN+rVV10", "relaxed_by": "our DFT code", "cell": {"a": 3.305, "c": 13.093}, "sites": [["Mo", "2c", "1/3", "2/3", 0.25], ["Se", "4f", "1/3", "2/3", 0.6234]], "starting_structure": "a calculated one from the Materials Project"}, "defect_in_r²SCAN+rVV10": {"supercell_vectors_Å": [[9.916, 0.0, 0.0], [4.958, 8.588, 0.0], [0.0, 0.0, 13.093]], "the_16_nearest_atoms_from_the_guest_by_charge_Å": {"-1": [["Se", -1.68, -0.97, 1.68], ["Se", -1.68, -0.96, -1.68], ["Se", 1.69, -0.96, -1.68], ["Se", 0.01, 1.95, 1.68], ["Se", 1.69, -0.96, 1.68], ["Se", 0.01, 1.95, -1.68], ["Mo", 1.67, -2.86, 0.0], ["Mo", -1.65, 2.88, 0.0], ["Mo", -1.66, -2.87, 0.0], ["Mo", -3.32, 0.0, 0.0], ["Mo", 1.65, 2.88, 0.0], ["Mo", 3.32, -0.01, 0.0], ["Se", 0.01, -3.81, -1.65], ["Se", 0.01, -3.81, 1.65], ["Se", -3.3, 1.91, 1.65], ["Se", -3.29, 1.91, -1.65]]}}}, "notes": {"on all the methods": ["Charges from +1 to −1 were calculated, in a supercell of 54 atoms whose images lie 9.9 Å apart. There, at one mean-value k-point, away from Γ, VASP relaxed 23 defect structures with PBEsol, and then, with r²SCAN+rVV10, the best at each charge that the defect held. A relaxation stops, often at its first step in the second functional, once it is predicted to gain under 4 meV more in the first or 8 meV in the second (16 after its first step), and that gain is counted. One that runs out of steps may have up to 50 meV left. The size correction (after Kumagai and Oba) uses a static permittivity of 6.8 to 16.4 by axis. That correction takes the crystal as uniform, and served for the search's comparisons of sites, structures and spins in PBEsol and r²SCAN+rVV10, and for relaxation energies. For the formation energies and levels it was then replaced, in each functional and supercell, by a like correction for a Gaussian charge in a stack of dielectric slabs, one for each layer, with 0.6 Å of vacuum between them and the same overall permittivities. That includes a dipole across the nearest gap between layers, whose size was matched to the far atoms' potentials. None of the tests against measurements used the slabs. Of the structures in PBEsol, 12 began from random distortions, at charges of +1, 0 and −1. Where PBEsol left other forms near the best there, the lowest few were relaxed in r²SCAN+rVV10 too. That stage found no clearly lower state that is counted.", "Only the nearest neighbours are listed, so longer bonds may be left out.", "Every value leaves out spin–orbit coupling, which in r²SCAN+rVV10 hardly changes the host's gap.", "The host was relaxed with its symmetry kept. On a coarser k-mesh that both codes took, VASP's gap with the supercell's PAW files differs from our DFT code's in HSE06 by −0.001 eV (−0.1%), and in DD-RSH-CAM by +0.014 eV (+1.0%).", "DD-RSH-CAM's share of exact exchange comes from the electronic permittivity in r²SCAN, and wasn't made self-consistent. Fitted to the screening in the random-phase approximation on r²SCAN's bands, its inverse range is 1.35 Å⁻¹.", "The search can still miss a lower structure. In 91 settled defects of a random sample, twelve further random starting structures at each charge that they held lowered the least energy at some Fermi level by over 0.1 eV in 11, in r²SCAN's first supercell. The median of those falls was 0.4 eV (17% of the gap), and the largest 1.9 eV. Counting unstable charges too, 27 of 424 states fell by over 0.1 eV. This record's values include no such further random structures.", "To scale any error here, 0.1 eV is 7.2% of this crystal's gap in HSE06. The tests and other runs of ours that the methods' notes cite mostly used earlier builds of the programs."], "on r²SCAN+rVV10": ["Aligned by the mean electrostatic potential, HSE06's valence-band top lies 0.24 eV below r²SCAN+rVV10's, and its conduction-band bottom 0.18 eV above r²SCAN+rVV10's, whose gap is 0.98 eV with the supercell's settings. Unless it is said below, a deep level stays put while those edges move, so its depth changes by that edge's shift.", "With r²SCAN+rVV10, VASP also relaxed the states that are stable or nearly so in a larger supercell, of 114 atoms whose images lie 14.4 Å apart, and corrected them likewise. That changed their energies by −0.13 eV at +1, −0.06 eV at 0 and −0.02 eV at −1. In that cell they and the perfect crystal were last relaxed with four k-points in place of one, which by itself changed their energies by up to 0.01 eV, except that a state with a trapped or a widely spread carrier kept one, and takes that change from a state without it. The results include those changes, while the structures are the first cell's. Any other charge takes the change of the nearest one that was repeated. Counting from the valence-band top, the first cell alone gave (0/−1) shallow, about 0.083 eV from the valence-band top by a hydrogen-like model.", "The level (0/−1) is shallow: no deeper state of its hole was found by a search that began in PBEsol, and a hydrogen-like model with a calculated band mass of 0.92 free-electron masses binds it by roughly 0.083 eV.", "At a charge of −1, it has 6 Se at 2.57 Å, where Mo had 6 Se at 2.53 Å.", "Each layer's mean position in its plane was held, since in a supercell one defect can make whole layers slide, as it couldn't in a large crystal. Where Nb has a partly filled d or f shell, its levels are less sure, since r²SCAN misplaces such a shell. At a charge of +1 the defect misses being stable only because an empty level with a wide orbital is taken to move with the valence-band top. If that level is really the defect's own, the defect may turn positive in the gap after all.", "With the Fermi level at the valence-band top, the formation energy is 0.53 eV at a charge of +1. By these runs that charge is never stable, and in a larger cell the defect may not keep it.", "With the Fermi level less than 1.07 eV below the conduction-band bottom its energy is below zero, so it would form until it had pushed the Fermi level back.", "The chemical potentials rest on energies at 0 K in r²SCAN+rVV10, by our DFT code, of the elements, the host and any competing phases, each relaxed within its symmetry and searched for lower magnetic states in small cells. Those phases were picked from lists of known and predicted crystals by earlier calculations and learned potentials' estimates, so one may have been missed. Unmeasured cells that seem to be only the host with a little of the guest weren't counted.", "The formation energy depends only on the difference between the two chemical potentials, and other pairs may give the same."], "on HSE06": ["Our DFT code then relaxed the perfect cell and three of the defect's structures in HSE06, on the same lattice but without dispersion forces. The perfect cell's atoms moved by up to 0.02 Å, which gained 0.16 eV, and the defect's structures were given the same moves beforehand. The valence-band top and the gap of 1.41 eV are HSE06's by our DFT code for the crystal's own cell, whose atoms were relaxed likewise, but on a k-mesh and with its symmetry kept. That widened the gap by 0.02 eV.", "A carrier that is widely spread in r²SCAN isn't shown to be localised in the hybrid. In so small a cell such a hole's exchange with itself and the size correction tend to make its level too deep, and it may really be shallow.", "At each structure's end our DFT code searched for a lower electronic state, with the net spin free. The atoms were held in that search, so it can miss a state that is lower only once they have moved. For the states that count it found none more than 0.03 eV lower.", "With r²SCAN+rVV10, VASP also relaxed the states that are stable or nearly so in a larger supercell, of 114 atoms whose images lie 14.4 Å apart, and corrected them likewise. That changed their energies by −0.13 eV at +1, −0.06 eV at 0 and −0.02 eV at −1. In that cell they and the perfect crystal were last relaxed with four k-points in place of one, which by itself changed their energies by up to 0.01 eV, except that a state with a trapped or a widely spread carrier kept one, and takes that change from a state without it. HSE06 wasn't run in that cell, and its energies at those charges are given the same changes. Any other charge takes the change of the nearest one that was repeated.", "As the Fermi level rises through the gap, the defect's charge goes from 0 to −1. (0/−1) lies 0.10 eV above the valence-band top and 1.31 eV below the conduction-band bottom. No positive state was found to be stable in the gap (though the crossing (+1/0) lies only 0.13 eV inside the valence band).", "Counting from the valence-band top, the study from r²SCAN+rVV10's energies, in HSE06's gap of 1.39 eV on r²SCAN's structure, has (0/−1) shallow, about 0.083 eV from the valence-band top by a hydrogen-like model.", "At a charge of 0, with one unpaired electron and 61% of the atoms' spin on six Mo and one Nb, it has 6 Se at 2.55 Å, where Mo had 6 Se at 2.51 Å. At a charge of −1, it has 6 Se at 2.56 Å, where Mo had 6 Se at 2.51 Å.", "The defect's own relaxation in HSE06 gained 0.00 eV at +1, 0.00 eV at 0 and 0.00 eV at −1.", "Each layer's mean position in its plane was held, since in a supercell one defect can make whole layers slide, as it couldn't in a large crystal. Where Nb has a partly filled d or f shell, its levels are less sure, since its starting structures and spins come from semilocal functionals, and a hybrid too can misplace such a shell."], "on DD-RSH-CAM": ["Our DFT code then relaxed the perfect cell and three of the defect's structures in DD-RSH-CAM, on the same lattice but without dispersion forces. The perfect cell's atoms moved by up to 0.02 Å, which gained 0.14 eV, and the defect's structures were given the same moves beforehand. The valence-band top and the gap of 1.38 eV are DD-RSH-CAM's by our DFT code for the crystal's own cell, whose atoms were relaxed likewise, but on a k-mesh and with its symmetry kept. That widened the gap by 0.02 eV. DD-RSH-CAM's share of exact exchange falls from 100% at short range to 8% at long range, which is the inverse of the crystal's electronic permittivity, and is half way between at 0.4 Å. Where a band edge is made of d levels whose shell isn't full, DD-RSH-CAM's gap can be far too wide: by 1 to 3 eV in the monoxides from MnO to NiO (Liu et al., 2020, J. Phys.: Condens. Matter 32, 015502). In our tests it is 0.7 eV too wide in TiO₂, whose shell is empty, and in LiCoO₂, whose cobalt has no moment, it is 6.5 eV where HSE06 gives 4.2.", "A carrier is widely spread in the hybrid. In so small a cell such a hole's exchange with itself and the size correction tend to make its level too deep, and it may really be shallow.", "At each structure's end our DFT code searched for a lower electronic state, with the net spin free. The atoms were held in that search, so it can miss a state that is lower only once they have moved. For the states that count it found none more than 0.03 eV lower.", "With r²SCAN+rVV10, VASP also relaxed the states that are stable or nearly so in a larger supercell, of 114 atoms whose images lie 14.4 Å apart, and corrected them likewise. That changed their energies by −0.13 eV at +1, −0.06 eV at 0 and −0.02 eV at −1. In that cell they and the perfect crystal were last relaxed with four k-points in place of one, which by itself changed their energies by up to 0.01 eV, except that a state with a trapped or a widely spread carrier kept one, and takes that change from a state without it. DD-RSH-CAM wasn't run in that cell, and its energies at those charges are given the same changes. Any other charge takes the change of the nearest one that was repeated.", "As the Fermi level rises through the gap, the defect's charge goes from 0 to −1. (0/−1) lies 0.14 eV above the valence-band top and 1.24 eV below the conduction-band bottom. No positive state was found to be stable in the gap (though the crossing (+1/0) lies only 0.08 eV inside the valence band).", "Counting from the valence-band top, the study from r²SCAN+rVV10's energies, in HSE06's gap of 1.4 eV, has (0/−1) shallow, about 0.083 eV from the valence-band top by a hydrogen-like model.", "At a charge of 0, with one unpaired electron and 61% of the atoms' spin on six Mo and one Nb, it has 6 Se at 2.55 Å, where Mo had 6 Se at 2.51 Å. At a charge of −1, it has 6 Se at 2.56 Å, where Mo had 6 Se at 2.51 Å.", "The defect's own relaxation in DD-RSH-CAM gained 0.00 eV at +1, 0.00 eV at 0 and 0.00 eV at −1. At a charge of 0 a carrier has a wide orbital, which in so small a cell gains up to 0.14 eV too much by exchange with itself, so it may be bound that much less.", "Each layer's mean position in its plane was held, since in a supercell one defect can make whole layers slide, as it couldn't in a large crystal. Where Nb has a partly filled d or f shell, its levels are less sure, since its starting structures and spins come from semilocal functionals, and a hybrid too can misplace such a shell."]}, "run_times": ["HSE06 single point, with a search for lower states, in our DFT code (54 atoms): 351 s on 8 vCPUs (AMD EPYC).", "HSE06 relaxation, with a search for lower states, in our DFT code, 4 runs (54 atoms): 194 to 1,217 s each on 8 vCPUs (AMD EPYC, Intel Xeon).", "HSE06 band edges of the host in our DFT code (6 atoms): 7 s on 16 vCPUs (AMD EPYC).", "HSE06 relaxation of the host's own cell in our DFT code (6 atoms): 10 s on 8 vCPUs (AMD EPYC).", "HSE06 band edges of the host in our DFT code (6 atoms): 25 s on 8 vCPUs (Intel Xeon).", "DD-RSH-CAM single point, with a search for lower states, in our DFT code (54 atoms): 367 s on 8 vCPUs (AMD EPYC).", "DD-RSH-CAM relaxation, with a search for lower states, in our DFT code, 4 runs (54 atoms): 278 to 2,122 s each on 8 vCPUs (AMD EPYC, Intel Xeon).", "DD-RSH-CAM band edges of the host in our DFT code (6 atoms): 7 s on 16 vCPUs (AMD EPYC).", "DD-RSH-CAM relaxation of the host's own cell in our DFT code (6 atoms): 13 s on 8 vCPUs (AMD EPYC).", "DD-RSH-CAM band edges of the host in our DFT code (6 atoms): 30 s on 8 vCPUs (Intel Xeon).", "HSE06 single point of a reference in our DFT code, 2 runs (1 atoms): 11 to 20 s each on 8 vCPUs (AMD EPYC).", "r²SCAN+rVV10 single point, with a search for lower states, in our DFT code, 2 runs (54 atoms): 120 to 124 s each on 8 vCPUs (AMD EPYC).", "r²SCAN+rVV10 single point of a reference in our DFT code, 2 runs (1 atoms): 3 to 4 s each on 8 vCPUs (AMD EPYC)."]}